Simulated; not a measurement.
{"formula": "La2TiIr3P4", "space_group": "P-4m2", "property": "Mössbauer parameters", "of": {"nucleus": "193Ir"}, "method": {"name": "r²SCAN", "program": "dft", "known_error": "These runs use's own PAW data, which differ from the ground state's."}, "notes": ["Spin–orbit coupling is left out, which can move the gradients at and beside Ir. In our tests it moved some heavy elements' by next to nothing, and Bi's in Bi₂Se₃ by over half."], "values": {"sites": {"Ir1": {"isomer_shift_mm_per_s": -0.83, "quadrupole_splitting_mm_per_s": 1.74, "Vzz_1e21_V_per_m2": 11.3, "asymmetry": 0, "Vzz_axis": "along c"}, "Ir2": {"isomer_shift_mm_per_s": 0.56, "quadrupole_splitting_mm_per_s": -0.64, "Vzz_1e21_V_per_m2": -4.0, "asymmetry": 0.46, "Vzz_axis": "at right angles to c"}}, "mean_isomer_shift_mm_per_s": 0.1}, "structure": {"cell": {"a": 4.23, "c": 9.807}, "sites": [["La", "2g", 0, 0.5, 0.2658], ["Ti", "1a", 0, 0, 0], ["Ir", "1b", 0.5, 0.5, 0], ["Ir", "2g", 0, 0.5, 0.6067], ["P", "1c", 0.5, 0.5, 0.5], ["P", "1d", 0, 0, 0.5], ["P", "2g", 0, 0.5, 0.8623]], "relaxed_in": "r²SCAN", "starting_structure": "a calculated one from the Alexandria database"}, "ground_state": {"method": "r²SCAN", "program": "dft", "energy_above_hull_meV_per_atom": 68, "magnetic_order": "none"}, "notes_on_the_results": {"notes": ["The parameters are for atoms at rest. Velocities are for the γ ray of 73 keV. The splitting has the sign of eQVzz, for the ground level's tabulated quadrupole moment Q of +751 mb (Stone, IAEA, INDC(NDS)-0833, 2021). A site's number counts its element's sites in the structure's order.", "By Löwdin's projections in the DFT code, Ir1's d orbitals hold 8.11 electrons, and dxy + dx²−y² − (dxz + dyz)/2 − dz² is −0.08, with z along the axis of Vzz; Ir2's d orbitals hold 8.03 electrons, and dxy + dx²−y² − (dxz + dyz)/2 − dz² is +0.09, with z along the axis of Vzz. These counts move charge from anions to cations, so they compare only between sites with like neighbours, and to about 0.03 electron. A positive imbalance makes Vzz more positive, but uneven p orbitals, which aren't counted, often outweigh it.", "The isomer shift is against Ir metal, from the density at the nucleus by a straight line that is fitted to the measured shifts of 7 sites. So few sites make the known error itself unsure, and five of them are complex ions, which we calculated in salts of our own choice."]}, "run_times": {"this_property": ["r²SCAN single point with electric field gradients (10 atoms, 2,250 k-points): 3.0 min on 4 vCPUs (Intel Xeon).", "r²SCAN single point with electric field gradients on a coarser k-mesh as a check (10 atoms, 1,152 k-points): 76 s on 4 vCPUs (Intel Xeon).", "r²SCAN single point (10 atoms, 486 k-points): 41 s on 4 vCPUs (AMD EPYC).", "Together these used 20 vCPU-minutes."]}}